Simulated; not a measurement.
{"formula": "MnPtTiO6", "space_group": "P-31c", "property": "refractive index and optical absorption", "method": {"name": "r²SCAN+U by independent particles, moved to HSE06's gap, without excitons, local fields, phonons or spin–orbit coupling", "program": "dft", "known_error": "We have no test on magnets, and in our tests on 54 other crystals with direct gaps over 1.2 eV, it missed the refractive index measured below the gap by 3% on average."}, "notes": ["In a magnet one shift for all transitions is crude, and those within an ion's own shell, which colour many such crystals, are missing. If p, d or f levels of Pt form a band edge, spin–orbit coupling mixes them, which can brighten a weak or forbidden transition, though not one that parity forbids.", "Spin–orbit coupling, which is left out, narrows the band gap by an estimated 0.06 eV, and may move the onsets by as much.", "The onsets share the error of HSE06's gap. In our tests on 44 magnetic insulators of 3d metals, HSE06 missed the measured gap, mostly an edge of absorption, by 0.7 eV on average, and was usually too wide.", "Coordinates of k are in the reciprocal axes of the conventional cell.", "The remaining notes are on the crystal's structure and ground state.", "In our tests on oxides, the gap in r²SCAN with a U missed measured ones by 0.5 eV on average, and was about as often too wide as too narrow.", "r²SCAN+U can choose the wrong magnetic order, or give one to a crystal that really has none."], "structure": {"cell": {"a": 4.892, "c": 8.624}, "sites": [["Mn", "2b", 0, 0, 0], ["Pt", "2c", "1/3", "2/3", 0.25], ["Ti", "2d", "2/3", "1/3", 0.25], ["O", "12i", 0.0103, 0.3318, 0.6227]], "relaxed_in": "r²SCAN+U (U = 1.7 eV on Mn and 1.4 eV on Ti)", "starting_structure": "a calculated one from the Alexandria database"}, "values": {"refractive_index_at_long_wavelengths": 2.89, "electronic_permittivity": 8.33, "refractive_index_at_589_nm": 3.34, "refractive_index_at_589_nm_by_polarisation": {"across c": 3.31, "along c": 3.39}, "birefringence_at_long_wavelengths": 0.03, "birefringence_at_589_nm": 0.078, "abbe_number": null, "onset_of_direct_absorption_at_1_per_μm_eV": 2.32, "onset_above_band_gap_eV": 0.25, "onset_of_direct_absorption_at_10_per_μm_eV": 2.4, "direct_absorption_at_589_nm_per_μm": 0, "efficiency_of_an_ideal_solar_cell_0.5_μm_thick_by_direct_absorption_percent": 14.0}, "ground_state": {"method": "r²SCAN+U", "program": "dft", "energy_above_hull_meV_per_atom": 102, "magnetic_order": "antiferromagnetic"}, "notes_on_the_results": {"notes": ["Every transition is moved up by 1.11 eV, which makes the least direct gap 2.32 eV, as in HSE06. The band gap in HSE06 is 2.07 eV, and without phonons nothing is absorbed between the two.", "The transition across r²SCAN+U's least direct gap, at a point near k = (0.26, 0.22, 0.47), is weak: its Kane energy 2|p|²/m is 0.07 eV, as a mean over polarisations (0.08 across c and 0.03 along c). No transition at that point up to 3.0 eV higher has a mean Kane energy of 1 eV. But absorption is strong just above that gap, so the transition across the least direct gap doesn't describe the edge.", "The polarisations' onsets lie close together: their spread, from where one reaches 1 per μm to where all do, is 0.02 eV.", "Up to 9 eV, the mean ε₂, smoothed by 0.1 eV, has peaks of 6.5 at 2.7 eV and 11 at 5.8 eV.", "The mean index rises by 0.6520 from 656 to 486 nm, for an Abbe number of 3.6, which doesn't count, since the crystal absorbs at or near those wavelengths.", "Sunlight (AM1.5G) offers 13.1 mA/cm² above the band gap of 2.07 eV, of which a film 500 nm thick on a mirror, with no reflection at its front, absorbs 8.6 by direct transitions. With only the radiative loss of a perfect absorber with that gap, a film's efficiency would be 14.0%."]}, "run_times": {"this_property": ["HSE06 single point with band energies (18 atoms, 48 k-points, bands at 4 k-points, spin-polarised): 30 s on 16 vCPUs (AMD EPYC).", "r²SCAN+U single point with independent-particle optics (18 atoms, 320 k-points, 155 bands, k·p interpolation between the k-points, spin-polarised): 40 s on 16 vCPUs (AMD EPYC).", "r²SCAN+U single point with independent-particle optics (18 atoms, 320 k-points, 1 k-point for the optics, 53 empty bands, spin-polarised): 34 s on 16 vCPUs (AMD EPYC).", "Together these used 28 vCPU-minutes."]}}